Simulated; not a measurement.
{"formula": "C20H22N2O", "space_group": "P1", "property": "spin–orbit splittings at the band edges", "method": {"name": "r²SCAN with spin–orbit coupling", "program": "dft", "known_error": "In our tests on 11 semiconductors with no atom heavier than tellurium, r²SCAN's split-off energies were typically 5% under the measured ones (in Carrier and Wei, arXiv:cond-mat/0403409), while its gaps are usually too narrow, and its spin splittings have had only one test against measurement (Sakano et al., arXiv:1205.3005)."}, "notes": ["The bands, and so the gap, were made self-consistent with spin–orbit coupling, with no atom moved.", "Coordinates of k are in the reciprocal axes of the conventional cell.", "The remaining notes are on the crystal's structure and ground state.", "In a crystal of molecules, the gap in r²SCAN+rVV10 was typically 35 to 45% narrower than by G₀W₀ in our tests."], "structure": {"cell": {"a": 5.823, "b": 6.422, "c": 11.841, "alpha": 80.54, "beta": 80.07, "gamma": 69.21}, "sites": [["C", "1a", 0, 0, 0], ["C", "1a", 0.0271, 0.4253, 0.3346], ["C", "1a", 0.0981, 0.2697, 0.4297], ["C", "1a", 0.1302, 0.7636, 0.7685], ["C", "1a", 0.1901, 0.5872, 0.7017], ["C", "1a", 0.2745, 0.9019, 0.7467], ["C", "1a", 0.3936, 0.5465, 0.6172], ["C", "1a", 0.4777, 0.862, 0.6616], ["C", "1a", 0.5395, 0.683, 0.5972], ["C", "1a", 0.541, 0.3498, 0.9655], ["C", "1a", 0.5976, 0.8314, 0.2183], ["C", "1a", 0.6831, 0.1975, 0.8733], ["C", "1a", 0.707, 0.2795, 0.3218], ["C", "1a", 0.7106, 0.3707, 0.042], ["C", "1a", 0.7567, 0.605, 0.1772], ["C", "1a", 0.78, 0.1221, 0.4159], ["C", "1a", 0.8306, 0.4315, 0.2798], ["C", "1a", 0.9359, 0.2053, 0.0504], ["C", "1a", 0.9223, 0.7891, 0.8671], ["C", "1a", 0.9755, 0.1163, 0.4706], ["H", "1a", 0.0569, 0.2046, 0.1103], ["H", "1a", 0.0771, 0.4797, 0.7169], ["H", "1a", 0.1256, 0.5427, 0.3019], ["H", "1a", 0.2515, 0.2659, 0.4712], ["H", "1a", 0.2302, 0.0394, 0.7981], ["H", "1a", 0.4413, 0.4075, 0.5667], ["H", "1a", 0.43, 0.8193, 0.273], ["H", "1a", 0.4035, 0.2835, 0.0192], ["H", "1a", 0.4374, 0.5153, 0.926], ["H", "1a", 0.457, 0.6668, 0.0825], ["H", "1a", 0.5444, 0.9569, 0.1447], ["H", "1a", 0.5894, 0.9703, 0.6466], ["H", "1a", 0.5563, 0.2812, 0.2788], ["H", "1a", 0.5547, 0.156, 0.8313], ["H", "1a", 0.6996, 0.6481, 0.532], ["H", "1a", 0.7026, 0.886, 0.2678], ["H", "1a", 0.6839, 0.0027, 0.4459], ["H", "1a", 0.7835, 0.2848, 0.8063], ["H", "1a", 0.7569, 0.7838, 0.8374], ["H", "1a", 0.9277, 0.6221, 0.1272], ["H", "1a", 0.98, 0.6443, 0.9316], ["H", "1a", 1.034, -0.0073, 0.5435], ["O", "1a", 0.179, 0.8305, 0.0258], ["N", "1a", 0.6204, 0.5482, 0.1021], ["N", "1a", 0.8533, 0.9898, 0.9234]], "relaxed_in": "r²SCAN+rVV10", "starting_structure": "a measured one from the Crystallography Open Database"}, "values": {"r²SCAN_gap_without_the_coupling_eV": 3.49, "r²SCAN_gap_with_the_coupling_eV": 3.49, "valence_top_at": "zone-boundary point k = (0.5, 0, 0)", "conduction_bottom_at": "zone-boundary point k = (0.5, 0, 0)", "valence_spin_splitting_meV": 0, "valence_spin_splitting_coefficient_α_eV_Å": "under 0.05", "conduction_spin_splitting_meV": 0, "conduction_spin_splitting_coefficient_α_eV_Å": "under 0.05"}, "ground_state": {"method": "r²SCAN+rVV10", "program": "dft", "energy_above_hull_meV_per_atom": 141, "magnetic_order": "none"}, "notes_on_the_results": {"notes": ["Without the coupling, neither edge is a threefold level that lies clear of the other bands, so no split-off energy is given.", "Spins at the valence edge: the band's two branches lie within 1 meV of each other. Near the zone-boundary point k = (0.5, 0, 0) they have no splitting that is linear in k, or one with a coefficient under 0.05 eV Å.", "Spins at the conduction edge: the band's two branches lie within 1 meV of each other. Near the zone-boundary point k = (0.5, 0, 0) they have no splitting that is linear in k, or one with a coefficient under 0.05 eV Å.", "The remaining notes are on the crystal's structure and ground state.", "Its volume ends 7% smaller than in the measured structure from which it began. The calculation leaves out thermal and zero-point expansion."]}, "run_times": {"this_property": ["r²SCAN single point, 2 runs (45 atoms): 8 s (24 k-points) and 21 s (112 k-points) on 16 vCPUs (AMD EPYC).", "r²SCAN single point with band energies, 3 runs (45 atoms, 24 k-points): from 12 s (bands at 15 k-points) to 21 s (bands at 113 k-points) on 16 vCPUs (AMD EPYC), summing to 47 s.", "r²SCAN+SOC single point with band energies (45 atoms, 24 k-points, with a search for the band edges over many further k-points): 1.8 min on 16 vCPUs (AMD EPYC).", "Together these used 49 vCPU-minutes."]}}